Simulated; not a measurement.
{"formula": "NH4FeBP2O8(OH)", "space_group": "P2_1/c", "property": "orbital make-up of the electronic states", "method": {"name": "r²SCAN+U (U = 2.5 eV on Fe), with Löwdin's projections of the states", "program": "our DFT code", "known_error": "In our tests on eleven compounds of Cr to Ni, VASP's U, which acts on other orbitals than our DFT code's, gave the d states 1 to 9 points more of the valence edge, in one made the lowest empty state another band's, and moved the d states' centre up by up to 0.4 eV and the anion's p down by up to 0.6 in the five where those were compared, while another choice of orbitals often changes a share by 10 to 60% of itself."}, "notes": ["Our DFT code projects the states on free atoms' orbitals, made orthogonal by Löwdin's method, and our own script averages over energy, so counts and shares are approximate.", "A shell's centre is the mean energy of the middle 80% of its filled states, over all its element's atoms, and its marks are the means around their 10% and 90% points. Its count includes its share of the bonds, so a formally empty shell has one too.", "What a shell has below the lowest energy that is counted, as in the 2s bands of N, O and F, is left out, so its count can be short.", "Energies are from the valence-band top, and states are counted down to −12 eV. A shell may have gaps between its marks, so its centre is a mean and needn't be a level. Weight in a distant band can pull a mark far out, and the centre too.", "The U lowers the filled states of the shell that it acts on and raises the empty ones, so these figures depend on its size.", "The shares of the highest filled and the lowest empty state are means over any states that are degenerate with them. Those within 0.3 eV can differ, since a flatter band nearby can outweigh that state.", "The rest of the states lies in shells that aren't named, such as most elements' outer s, or in no orbital, as between the atoms. Most metals' empty p shells aren't projected on, so their neighbours' counts and shares take in part of that weight.", "The remaining notes are on the crystal's structure and ground state.", "In our tests on oxides, the gap in r²SCAN with a U missed measured ones by 0.5 eV on average, and was about as often too wide as too narrow.", "r²SCAN+U can choose the wrong magnetic order, or give one to a crystal that really has none."], "structure": {"cell": {"a": 9.47, "b": 8.265, "c": 9.764, "beta": 103.13}, "sites": [["N", "4e", 0.1747, 0.0932, 0.0686], ["H", "4e", 0.1088, 0.1874, 0.0266], ["H", "4e", 0.1389, 0.0463, 0.1532], ["H", "4e", 0.1738, 0.005, -0.006], ["H", "4e", 0.2776, 0.1353, 0.1068], ["H", "4e", 0.3963, 0.0836, 0.5019], ["Fe", "4e", 0.2111, 0.6563, 0.934], ["B", "4e", 0.3323, 0.0661, 0.6902], ["P", "4e", 0.0772, 0.5572, 0.2053], ["P", "4e", 0.4207, 0.7442, 0.7229], ["O", "4e", 0.0732, 0.514, 0.8047], ["O", "4e", 0.0865, 0.6623, 0.0789], ["O", "4e", 0.1165, 0.6479, 0.3461], ["O", "4e", 0.1873, 0.0867, 0.7162], ["O", "4e", 0.3123, 0.0519, 0.5357], ["O", "4e", 0.3501, 0.632, 0.8109], ["O", "4e", 0.3638, 0.7186, 0.5666], ["O", "4e", 0.407, 0.5757, 0.2642], ["O", "4e", 0.4117, 0.2146, 0.7384]], "relaxed_in": "r²SCAN+U (U = 2.5 eV on Fe)", "starting_structure": "a measured one from the Crystallography Open Database"}, "values": {"filled_shells": {"N 2p": {"electrons_per_atom": 4.2, "centre_eV": -6.97, "lower_mark_eV": -7.4, "upper_mark_eV": -5.2}, "H 1s": {"electrons_per_atom": 0.4, "centre_eV": -7.05, "lower_mark_eV": -7.6, "upper_mark_eV": -5.8}, "Fe 3d": {"electrons_per_atom": 5.6, "centre_eV": -5.55, "lower_mark_eV": -7.4, "upper_mark_eV": -1.7}, "B 2p": {"electrons_per_atom": 1.1, "centre_eV": -6.57, "lower_mark_eV": -8.9, "upper_mark_eV": -3.4}, "P 3p": {"electrons_per_atom": 1.1, "centre_eV": -5.23, "lower_mark_eV": -7.9, "upper_mark_eV": -2.3}, "O 2p": {"electrons_per_atom": 5.0, "centre_eV": -3.01, "lower_mark_eV": -7.3, "upper_mark_eV": -0.6}}, "shares_within_0.3_eV_of_the_valence_band_top_percent": {"O 2p": 91, "Fe 3d": 6, "the rest": 2}, "shares_within_0.3_eV_of_the_conduction_band_bottom_percent": {"Fe 3d": 91, "O 2p": 7, "P 3p": 1, "the rest": 1}, "shares_of_the_highest_filled_state_percent": {"O 2p": 92, "Fe 3d": 5, "the rest": 2}, "shares_of_the_lowest_empty_state_percent": {"Fe 3d": 92, "O 2p": 5, "H 1s": 1, "the rest": 1}}, "ground_state": {"method": "r²SCAN+U", "program": "our DFT code", "energy_above_hull_meV_per_atom": 0, "magnetic_order": "antiferromagnetic"}, "run_times": {"this_property": ["Our DFT code, r²SCAN+U single point with density of states (76 atoms, 3×3×3 k-mesh, 252-point k-mesh for the density of states, spin-polarised): 10 min on 16 vCPUs (AMD EPYC)."]}}